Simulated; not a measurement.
{"material": "TiN(001) on TiSi₂(001) (C54 structure)", "family": "metal films on silicides and a germanide", "design": {"metal": "TiN(001)", "substrate": "TiSi2(001)"}, "interface": "TiN(001) on TiSi₂(001) (C54 structure)", "metal_structure": "rock salt", "model": "A clean film on a clean face, at 0 K. It is strained to a common cell with at least six of its atoms to a layer, and never to a smaller one or a multiple of that, even where the two lattices match, so it usually meets the face at many different sites. The work of adhesion is the work to part them, or twice the metal's surface energy if that is less. The contact angle follows from it by the Young–Dupré equation.", "method": "r²SCAN+rVV10 with PAW at 450 eV, in the DFT code. The learned potential PET-MAD searched for the face's reconstruction and the film's placing, and DFT relaxed the lowest that it found, with the ceramic's lower half held and the film's outer layers rigid. There is no dipole correction. The metal's surface energy is for the film's own strain, by r²SCAN+rVV10, with its own PAW datasets and a smooth cutoff centred on 510 eV. The crystal was strained in the plane as the film is, and its planes' spacing was relaxed. A slab of eight such planes, with one cell in the plane and so no room to reconstruct, was relaxed, and counted from that crystal. With no strain that method gives 1.77 J/m², against 1.78 at 450 eV in the DFT code. Each material's crystal, the ceramic's surface energy and an insulator's band edges were calculated once beforehand, and aren't among this design's timed runs. The crystals and edges are from the DFT code, and a surface energy whose method isn't given above is from the DFT code.", "check_against_measurements": {"summary": "No measurement of wetting was found for these crystals, so the values are unchecked. On insulating oxides and halides, the same method's changes were 0.73 J/m² off, against 0.84 for predicting none.", "properties": {}}, "warnings": ["The film is perfectly ordered, and none of its elements is let gather at a face. Its contact angle is only formal."], "caution": "Some of these results are doubtful; see the notes after them.", "work_of_adhesion_J_per_m2": 2.14, "work_to_part_J_per_m2": 2.14, "work_to_part_before_sides_relax_J_per_m2": 3.57, "work_to_part_by_PET_MAD_J_per_m2": 1.29, "given_back_as_sides_relax_J_per_m2": {"film": 1.32, "ceramic": 0.1}, "contact_angle_degrees": 65, "metal_surface_energy_J_per_m2": 1.51, "ceramic_surface_energy_mean_of_both_faces_J_per_m2": 2.26, "first_layer_above_highest_ceramic_atom_angstrom": 2.3, "first_layer_to_nearest_ceramic_atom": {"N–Si": {"least_angstrom": 2.83, "mean_angstrom": 3.09, "film_atoms": 12, "film_atoms_near_the_least": 9, "near_means_within_angstrom": 0.35}, "N–Ti": {"least_angstrom": 2.23, "mean_angstrom": 3.21, "film_atoms": 12, "film_atoms_near_the_least": 3, "near_means_within_angstrom": 0.35}, "Ti–Si": {"least_angstrom": 2.52, "mean_angstrom": 2.82, "film_atoms": 12, "film_atoms_near_the_least": 8, "near_means_within_angstrom": 0.35}, "Ti–Ti": {"least_angstrom": 2.79, "mean_angstrom": 2.95, "film_atoms": 12, "film_atoms_near_the_least": 12, "near_means_within_angstrom": 0.35}}, "in_the_top_angstrom_of_a_cell_of_the_bare_face": "1 Ti and 2 Si", "area_angstrom2": 97.9, "film_principal_strains": [-0.0284, -0.0591], "angle_as_laid_between_film_shortest_in_plane_bond_and_face_shortest_repeat_degrees": 0.0, "k_mesh": [3, 2, 1], "crystals": ["TiSi₂ is indexed in Fddd, with a = 4.771 Å, b = 8.210 Å, c = 8.514 Å, as DFT relaxed it. It started from the Crystallography Open Database's entry 1532210, which PET-MAD relaxed first."], "structure_relaxed_by_PET_MAD": {"cell_angstrom": [[-7.099, 4.125, 0.0], [-2.443, -12.375, 0.0], [0.0, 0.0, 26.664]], "elements": ["Si", "Si", "Si", "Si", "Si", "Si", "Si", "Si", "Si", "Si", "Ti", "Ti", "Ti", "Ti", "Ti", "Ti", "Ti", "Ti", "Ti", "Ti", "Si", "Si", "Si", "Si", "Si", "Si", "Si", "Si", "Si", "Si", "Ti", "Ti", "Ti", "Ti", "Ti", "Si", "Si", "Si", "Si", "Si", "Si", "Si", "Si", "Si", "Si", "Ti", "Ti", "Ti", "Ti", "Ti", "Si", "Si", "Si", "Si", "Si", "Si", "Si", "Si", "Si", "Si", "Ti", "Ti", "Ti", "Ti", "Ti", "Ti", "Ti", "Ti", "Ti", "Ti", "Ti", "Ti", "N", "N", "N", "N", "N", "N", "N", "N", "N", "N", "N", "N", "Ti", "Ti", "Ti", "Ti", "Ti", "Ti", "Ti", "Ti", "Ti", "Ti", "Ti", "Ti", "N", "N", "N", "N", "N", "N", "N", "N", "N", "N", "N", "N", "Ti", "Ti", "Ti", "Ti", "Ti", "Ti", "Ti", "Ti", "Ti", "Ti", "Ti", "Ti", "N", "N", "N", "N", "N", "N", "N", "N", "N", "N", "N", "N", "Ti", "Ti", "Ti", "Ti", "Ti", "Ti", "Ti", "Ti", "Ti", "Ti", "Ti", "Ti", "N", "N", "N", "N", "N", "N", "N", "N", "N", "N", "N", "N"], "positions_angstrom": [[-3.575, -7.642, 5.513], [-5.926, -3.518, 5.513], [-1.178, -3.518, 5.513], [-3.529, 0.607, 5.513], [-8.323, -7.642, 5.513], [-3.617, -4.732, 5.513], [-5.968, -0.607, 5.513], [-1.22, -0.607, 5.513], [-6.014, -8.857, 5.513], [-8.365, -4.732, 5.513], [-5.97, -6.187, 5.5], [-1.222, -6.187, 5.5], [-3.573, -2.062, 5.5], [-5.924, 2.062, 5.5], [-3.619, -10.312, 5.5], [-3.595, -6.187, 7.63], [-5.946, -2.062, 7.63], [-1.198, -2.062, 7.63], [-3.549, 2.062, 7.63], [-8.343, -6.187, 7.63], [-5.99, -4.796, 7.63], [-1.243, -4.796, 7.63], [-3.593, -0.671, 7.63], [-5.944, 3.454, 7.63], [-3.64, -8.92, 7.63], [-8.299, -3.454, 7.63], [-3.551, -3.454, 7.63], [-5.902, 0.671, 7.63], [-1.154, 0.671, 7.63], [-5.948, -7.579, 7.63], [-2.436, -8.242, 9.755], [-4.754, -4.136, 9.752], [-7.128, 0.0, 9.745], [-2.373, -0.002, 9.755], [-7.159, -8.254, 9.746], [-2.35, -5.544, 9.756], [-4.751, -1.397, 9.821], [-7.042, 2.755, 9.797], [-4.768, -9.683, 9.759], [-7.135, -5.482, 9.797], [-4.841, -6.836, 9.751], [-7.154, -2.769, 9.794], [-2.421, -2.697, 9.758], [-4.801, 1.363, 9.793], [-2.44, -10.983, 9.82], [-2.367, -4.077, 11.809], [-4.869, -0.113, 12.034], [0.126, 0.107, 12.032], [-4.826, -8.3, 11.808], [-7.148, -4.125, 12.046], [-2.488, -6.828, 11.896], [-4.761, -2.767, 11.855], [-7.079, 1.424, 11.897], [-4.97, -11.02, 11.875], [-7.048, -6.826, 11.848], [-4.696, -5.545, 11.887], [-7.239, -1.423, 11.851], [-2.223, -1.353, 11.874], [-4.766, 2.698, 11.898], [-2.432, -9.611, 11.859], [-10.186, -9.321, 14.728], [-7.354, -8.601, 14.323], [-9.369, -12.021, 14.317], [-6.538, -11.303, 14.725], [-10.915, -6.5, 14.17], [-11.366, -15.466, 14.574], [-8.566, -14.73, 14.154], [-12.907, -10.003, 14.163], [-10.602, -18.268, 14.15], [-7.796, -17.536, 14.521], [-12.143, -12.728, 14.871], [-14.117, -16.148, 14.869], [-9.193, -7.658, 14.232], [-8.846, -19.249, 14.767], [-8.362, -10.313, 14.818], [-5.563, -9.606, 14.718], [-12.335, -17.237, 14.768], [-10.317, -13.747, 14.766], [-7.53, -12.969, 14.236], [-11.911, -8.252, 14.794], [-9.583, -16.5, 14.224], [-6.83, -15.767, 14.768], [-11.159, -11.017, 14.718], [-13.129, -14.438, 14.781], [-11.91, -8.25, 16.838], [-9.134, -7.548, 16.985], [-11.138, -10.993, 16.893], [-8.361, -10.312, 16.857], [-5.585, -9.632, 16.892], [-13.132, -14.437, 16.913], [-10.325, -13.757, 16.856], [-7.588, -13.076, 16.984], [-12.333, -17.215, 16.853], [-9.58, -16.5, 16.979], [-6.833, -15.784, 16.848], [-8.839, -19.239, 16.856], [-10.13, -9.268, 16.828], [-7.369, -8.589, 16.853], [-9.35, -12.034, 16.858], [-6.591, -11.357, 16.827], [-10.905, -6.538, 16.892], [-11.337, -15.48, 16.81], [-8.582, -14.779, 16.83], [-12.914, -9.962, 16.892], [-10.58, -18.22, 16.834], [-7.822, -17.52, 16.811], [-12.132, -12.713, 16.875], [-14.132, -16.162, 16.875], [-10.136, -9.281, 19.051], [-7.362, -8.593, 19.051], [-9.36, -12.031, 19.051], [-6.586, -11.343, 19.051], [-10.912, -6.531, 19.051], [-11.357, -15.468, 19.051], [-8.584, -14.781, 19.051], [-12.909, -9.968, 19.051], [-10.581, -18.218, 19.051], [-7.808, -17.53, 19.051], [-12.133, -12.718, 19.051], [-14.13, -16.156, 19.051], [-9.137, -7.562, 19.051], [-8.806, -19.249, 19.051], [-8.361, -10.312, 19.051], [-5.588, -9.625, 19.051], [-12.356, -17.187, 19.051], [-10.358, -13.75, 19.051], [-7.585, -13.062, 19.051], [-11.91, -8.25, 19.051], [-9.582, -16.499, 19.051], [-6.809, -15.812, 19.051], [-11.134, -11.0, 19.051], [-13.132, -14.437, 19.051], [-11.91, -8.25, 21.164], [-9.137, -7.562, 21.164], [-11.134, -11.0, 21.164], [-8.361, -10.312, 21.164], [-5.588, -9.625, 21.164], [-13.132, -14.437, 21.164], [-10.358, -13.749, 21.164], [-7.585, -13.062, 21.164], [-12.356, -17.187, 21.164], [-9.582, -16.499, 21.164], [-6.809, -15.812, 21.164], [-8.806, -19.249, 21.164], [-10.136, -9.281, 21.164], [-7.362, -8.593, 21.164], [-9.36, -12.031, 21.164], [-6.586, -11.343, 21.164], [-10.912, -6.531, 21.164], [-11.357, -15.468, 21.164], [-8.584, -14.781, 21.164], [-12.909, -9.968, 21.164], [-10.581, -18.218, 21.164], [-7.808, -17.53, 21.164], [-12.133, -12.718, 21.164], [-14.13, -16.156, 21.164]]}, "structure_relaxed_by_DFT": {"cell_angstrom": [[-7.099, 4.125, 0.0], [-2.443, -12.375, 0.0], [0.0, 0.0, 26.664]], "elements": ["Si", "Si", "Si", "Si", "Si", "Si", "Si", "Si", "Si", "Si", "Ti", "Ti", "Ti", "Ti", "Ti", "Ti", "Ti", "Ti", "Ti", "Ti", "Si", "Si", "Si", "Si", "Si", "Si", "Si", "Si", "Si", "Si", "Ti", "Ti", "Ti", "Ti", "Ti", "Si", "Si", "Si", "Si", "Si", "Si", "Si", "Si", "Si", "Si", "Ti", "Ti", "Ti", "Ti", "Ti", "Si", "Si", "Si", "Si", "Si", "Si", "Si", "Si", "Si", "Si", "Ti", "Ti", "Ti", "Ti", "Ti", "Ti", "Ti", "Ti", "Ti", "Ti", "Ti", "Ti", "N", "N", "N", "N", "N", "N", "N", "N", "N", "N", "N", "N", "Ti", "Ti", "Ti", "Ti", "Ti", "Ti", "Ti", "Ti", "Ti", "Ti", "Ti", "Ti", "N", "N", "N", "N", "N", "N", "N", "N", "N", "N", "N", "N", "Ti", "Ti", "Ti", "Ti", "Ti", "Ti", "Ti", "Ti", "Ti", "Ti", "Ti", "Ti", "N", "N", "N", "N", "N", "N", "N", "N", "N", "N", "N", "N", "Ti", "Ti", "Ti", "Ti", "Ti", "Ti", "Ti", "Ti", "Ti", "Ti", "Ti", "Ti", "N", "N", "N", "N", "N", "N", "N", "N", "N", "N", "N", "N"], "positions_angstrom": [[-3.575, -7.642, 5.513], [-5.926, -3.518, 5.513], [-1.178, -3.518, 5.513], [-3.529, 0.607, 5.513], [-8.323, -7.642, 5.513], [-3.617, -4.732, 5.513], [-5.968, -0.607, 5.513], [-1.22, -0.607, 5.513], [-6.014, -8.857, 5.513], [-8.365, -4.732, 5.513], [-5.97, -6.187, 5.5], [-1.222, -6.187, 5.5], [-3.573, -2.062, 5.5], [-5.924, 2.062, 5.5], [-3.619, -10.312, 5.5], [-3.595, -6.187, 7.63], [-5.946, -2.062, 7.63], [-1.198, -2.062, 7.63], [-3.549, 2.062, 7.63], [-8.343, -6.187, 7.63], [-5.99, -4.796, 7.63], [-1.243, -4.796, 7.63], [-3.593, -0.671, 7.63], [-5.944, 3.454, 7.63], [-3.64, -8.92, 7.63], [-8.299, -3.454, 7.63], [-3.551, -3.454, 7.63], [-5.902, 0.671, 7.63], [-1.154, 0.671, 7.63], [-5.948, -7.579, 7.63], [-2.445, -8.234, 9.779], [-4.745, -4.142, 9.779], [-7.134, 0.004, 9.746], [-2.374, -0.001, 9.727], [-7.155, -8.255, 9.745], [-2.346, -5.558, 9.775], [-4.762, -1.413, 9.829], [-7.052, 2.764, 9.801], [-4.769, -9.696, 9.751], [-7.135, -5.494, 9.848], [-4.844, -6.819, 9.774], [-7.152, -2.759, 9.848], [-2.42, -2.68, 9.751], [-4.794, 1.36, 9.801], [-2.428, -10.963, 9.829], [-2.352, -4.038, 11.816], [-4.854, -0.119, 12.031], [0.107, 0.118, 12.03], [-4.835, -8.34, 11.816], [-7.142, -4.126, 12.158], [-2.488, -6.8, 11.97], [-4.758, -2.796, 11.92], [-7.053, 1.444, 11.898], [-4.974, -11.07, 11.875], [-7.043, -6.888, 11.922], [-4.705, -5.58, 11.97], [-7.243, -1.367, 11.92], [-2.216, -1.307, 11.875], [-4.792, 2.681, 11.897], [-2.429, -9.579, 11.92], [-10.198, -9.353, 14.416], [-7.333, -8.569, 14.229], [-9.397, -12.052, 14.232], [-6.531, -11.269, 14.415], [-10.908, -6.477, 14.064], [-11.373, -15.476, 14.485], [-8.564, -14.731, 14.193], [-12.919, -10.02, 14.064], [-10.607, -18.266, 14.195], [-7.802, -17.519, 14.507], [-12.165, -12.747, 14.586], [-14.108, -16.123, 14.585], [-9.186, -7.628, 14.357], [-8.812, -19.236, 14.672], [-8.365, -10.311, 14.653], [-5.552, -9.582, 14.566], [-12.35, -17.211, 14.689], [-10.361, -13.761, 14.671], [-7.544, -12.994, 14.358], [-11.914, -8.248, 14.666], [-9.585, -16.499, 14.387], [-6.822, -15.784, 14.689], [-11.178, -11.039, 14.568], [-13.136, -14.436, 14.695], [-11.914, -8.249, 16.612], [-9.149, -7.566, 16.515], [-11.138, -10.995, 16.66], [-8.365, -10.311, 16.616], [-5.591, -9.628, 16.66], [-13.135, -14.436, 16.72], [-10.332, -13.752, 16.704], [-7.581, -13.057, 16.515], [-12.341, -17.215, 16.704], [-9.588, -16.498, 16.529], [-6.832, -15.781, 16.706], [-8.842, -19.246, 16.706], [-10.135, -9.271, 16.656], [-7.376, -8.592, 16.683], [-9.354, -12.031, 16.682], [-6.595, -11.351, 16.656], [-10.911, -6.541, 16.724], [-11.355, -15.474, 16.688], [-8.59, -14.779, 16.681], [-12.917, -9.956, 16.724], [-10.584, -18.218, 16.681], [-7.819, -17.523, 16.689], [-12.135, -12.712, 16.697], [-14.137, -16.16, 16.697], [-10.14, -9.28, 18.873], [-7.366, -8.593, 18.873], [-9.364, -12.03, 18.873], [-6.59, -11.343, 18.873], [-10.916, -6.53, 18.873], [-11.361, -15.467, 18.873], [-8.588, -14.78, 18.873], [-12.913, -9.968, 18.873], [-10.585, -18.217, 18.873], [-7.812, -17.53, 18.873], [-12.137, -12.718, 18.873], [-14.134, -16.155, 18.873], [-9.141, -7.562, 18.873], [-8.81, -19.248, 18.873], [-8.365, -10.311, 18.873], [-5.592, -9.624, 18.873], [-12.36, -17.186, 18.873], [-10.362, -13.749, 18.873], [-7.589, -13.061, 18.873], [-11.914, -8.249, 18.873], [-9.586, -16.499, 18.873], [-6.813, -15.811, 18.873], [-11.138, -10.999, 18.873], [-13.136, -14.436, 18.873], [-11.914, -8.249, 20.985], [-9.141, -7.562, 20.985], [-11.138, -10.999, 20.985], [-8.365, -10.311, 20.985], [-5.592, -9.624, 20.985], [-13.136, -14.436, 20.985], [-10.362, -13.749, 20.985], [-7.589, -13.061, 20.985], [-12.36, -17.186, 20.985], [-9.586, -16.499, 20.985], [-6.813, -15.811, 20.985], [-8.81, -19.248, 20.985], [-10.14, -9.28, 20.985], [-7.366, -8.593, 20.985], [-9.364, -12.03, 20.985], [-6.59, -11.343, 20.985], [-10.916, -6.53, 20.985], [-11.361, -15.467, 20.985], [-8.588, -14.78, 20.985], [-12.913, -9.968, 20.985], [-10.585, -18.217, 20.985], [-7.812, -17.53, 20.985], [-12.137, -12.718, 20.985], [-14.134, -16.155, 20.985]]}, "notes_on_the_results": {"warnings": ["To fit the cell, the film's area is reduced by over 5%. The metal's surface energy is that strained film's. The comparison with measurements used unstrained ones, so it doesn't test this one.", "The work to part, the contact angle and any cap on the work of adhesion are the strained film's too. A thick film or a drop would shed the strain, and its values would need a less strained cell."]}, "run_times": ["search of a film's placings with PET-MAD (156 atoms): 106 s on 16 vCPUs (AMD EPYC).", "r²SCAN+rVV10 relaxation of a slab, 5 runs (60 to 156 atoms): 27 to 1,148 s each on 16 vCPUs (AMD EPYC).", "r²SCAN+rVV10 relaxation of a metal's crystal and slab, 2 runs (16 atoms): 38 to 81 s each on 16 vCPUs (AMD EPYC, Intel Xeon)."]}